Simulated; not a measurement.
{"step": "W((CH3)3CN)2(N(CH3)2)* → W((CH3)3CN)2* + N(CH3)2*", "face": "W(110)", "about": "Part of a network of reactions for the thermal atomic layer deposition of W on itself. The slab was cut from the crystal at rev-vdW-DF2's lattice (a = 3.172 Å), and is 6.7 Å thick, with its lowest 50% of atoms held. In rev-vdW-DF2's tests of this slab with Cl, CO and an adatom, a finer k-mesh than the energies' moved an energy of adsorption by up to 0.04 eV (2.1%), a wider cell (where the site was the same) by 0.010 eV (0.5%), and more held layers by 0.02 eV (0.8%), where the percentages are of those energies' mean size.", "method": "Plane-wave PAW DFT in our DFT code. rev-vdW-DF2 made the structures and vibrations, from starts that learned potentials proposed, and r²SCAN+rVV10, optB88-vdW and RPBE are single points on those structures. optB88-vdW is close kin to rev-vdW-DF2, so their agreement shows little, and RPBE has no dispersion, so it binds large fragments too weakly. A star marks what is adsorbed. Each fragment is alone in its cell on a clean face, where a film that grows is crowded and rough. Energies are electronic, with no zero-point energy unless they say so. The slab is W100, with its lowest 50 atoms held, in a cell of 1.78 nm² by 27.5 Å, with a dipole correction. Its k-mesh is 2×2 shifted for structures and 3×3 shifted for energies, which are extrapolated from a Gaussian smearing of 0.2 eV. Each energy had a search for lower electronic states. rev-vdW-DF2's also tested for a magnet, and the other methods have spin only where it found one. Wavenumbers are with the slab held still, so by the reduced mass the stretch of a bond to one of its atoms is too low, by up to about half where that atom is much the lighter. Reactants and products are each at their lowest found, and apart, from runs that aren't among those timed here. Atoms count as bonded within 1.22 times the sum of their covalent radii plus 0.1 Å, and hollows of different stacking aren't told apart.", "search": "The learned potential PET-MAD began 18 scans and 40 guesses with the bonds half made, and refined the lowest, which it also tried at 24 other places. Another learned potential climbed from 32 copies of the lowest tops. DFT tried 2 of the lowest paths, and a lower one may exist. Moves between sites and conformers are taken to be faster than the step. One calculator jumped between all these structures, which is the likely cause of any warning on its trajectory's energy.", "known_errors": ["Against 15 barriers of small molecules on Ru, Rh, Ir and NiAl, derived from measurements (three are those of functionals that match molecular beams, one of them RPBE), the mean absolute error was 0.41 eV (46% of the mean size) in rev-vdW-DF2, 0.50 (55%) in r²SCAN+rVV10, 0.35 (39%) in optB88-vdW and 0.16 (18%) in RPBE. On average rev-vdW-DF2 put the 7 from the gas 0.56 eV (77%) too low, the 5 splittings on the surface 0.29 eV (31%) too low and the 3 recombinations 0.28 eV (22%) too high. In rev-vdW-DF2, 29 differences between them of over 0.2 eV (0.87 on average) were 58% off, and 86% had the right sign. So rev-vdW-DF2 missed our pass mark (0.2 eV and 25%, with differences under 50% off and 85% right in sign). RPBE met it. Trends between faces are barely tested. No measured case had a halogen, a precursor or a large ligand, or was on Mo or a silicide.", "In all 26 whole reactions that were checked against tabulated enthalpies (of metal halides, carbonyls and RuO₄), all four methods put the way from the gaseous precursor to the film too far uphill, by a mean 1.6 to 1.9 eV a molecule (47% to 57% of the mean size). Their spread doesn't show this error, and how it's shared among the steps is unknown.", "A random 162 steps were searched again on PET-MAD alone, about three times as hard and from another seed. In rev-vdW-DF2 its top was over 0.1 eV lower (about 14% of a typical barrier) in 24, and that much higher in 11. Only 10 of the lower ones were converged saddles that lead to the products, and those were at most 0.5 eV lower.", "As a test of the program alone, VASP made r²SCAN+rVV10 single points on the same structures for 1099 steps of smaller fragments without spin. Its barriers differed from our DFT code's by a mean 0.004 eV (0.6% of their mean size), and by at most 0.03."], "outcome": "The top is a saddle that was converged on DFT's forces, with a negative curvature along its mode. DFT relaxations from its two sides gave the structures before and after it. Those could stop at 0.05 eV/Å, so either may be a shelf and no true minimum.", "top_above_the_reactants_eV": {"rev-vdW-DF2": 0.96, "r²SCAN+rVV10": 1.01, "optB88-vdW": 1.0, "RPBE": 1.39, "range": "0.43 eV, 39% of their mean size (0.05 eV without RPBE)"}, "reaction_energy_eV": {"rev-vdW-DF2": -0.44, "r²SCAN+rVV10": -0.4, "optB88-vdW": -0.46, "RPBE": -0.55, "range": "0.15 eV, 32% of their mean size (0.06 eV without RPBE)", "signs": "agree"}, "rates": {"about": "By transition-state theory, at kT/h over the highest in free energy of the top and the two sides, with no tunnelling, diffusion or count of equivalent paths. Where two fragments meet, a constant is per site, and is to be multiplied by both coverages. The adsorbate's atoms vibrate harmonically on a rigid slab, with imaginary modes and those under 50 cm⁻¹ raised to that, which understates the entropy of what is loosely bound.", "°C": [200, 300, 400], "forward": {"rev-vdW-DF2_zero_point_change_to_the_top_eV": -0.07, "rev-vdW-DF2_prefactor_over_the_top_at_300_°C_per_s": "2.2e+12", "log10_rate_constant_per_s": {"rev-vdW-DF2": [2.8, 4.5, 5.7], "r²SCAN+rVV10": [2.3, 4.1, 5.3], "optB88-vdW": [2.4, 4.1, 5.4], "RPBE": [-1.8, 0.7, 2.5], "range": [4.6, 3.8, 3.2], "range_without_RPBE": [0.5, 0.4, 0.4]}}, "backward": {"rev-vdW-DF2_zero_point_change_to_the_top_eV": -0.02, "rev-vdW-DF2_prefactor_over_the_top_at_300_°C_per_s": "6.6e+11", "log10_rate_constant_per_s": {"rev-vdW-DF2": [-2.9, -0.3, 1.5], "r²SCAN+rVV10": [-3.0, -0.4, 1.4], "optB88-vdW": [-3.5, -0.9, 1.0], "RPBE": [-8.6, -5.1, -2.6], "range": [5.7, 4.8, 4.1], "range_without_RPBE": [0.6, 0.6, 0.5]}}}, "in_rev-vdW-DF2": {"apart": {"W((CH3)3CN)2(N(CH3)2)*": "W to 4 W; C to 1 W; H to 1 W; N to 2 W; N to 1 W", "W((CH3)3CN)2*": "W to 4 W; N to 1 W (×2)", "N(CH3)2*": "N to 2 W"}, "along_the_path": {"before": {"eV_against_the_top_on_the_structures_mesh": -0.42, "parting_W1–N34_Å": 2.09, "bonded": "W to 4 W; N to 2 W; N to 1 W (×2)"}, "top": {"eV_against_the_top_on_the_structures_mesh": 0.0, "parting_W1–N34_Å": 2.59, "bonded": "W to 4 W; H to 1 W; N to 2 W (×2); N to 1 W"}, "after": {"eV_against_the_top_on_the_structures_mesh": -0.18, "parting_W1–N34_Å": 3.31, "bonded": "W to 4 W; N to 2 W (×2); N to 1 W; H to 1 W"}}, "at_the_top": {"bonds_to_the_slab_Å": {"W1–W(s)": [2.48, 2.68, 2.7, 3.2], "H4–W(s)": [2.14], "N15–W(s)": [2.13, 2.4], "N29–W(s)": [2.07], "N34–W(s)": [2.33, 2.48]}, "own_bonds_Å": {"C2–C6": 1.52, "C6–C7": 1.53, "C6–C11": 1.53, "W1–N15": 2.03, "C6–N15": 1.51, "C16–C20": 1.53, "C20–C21": 1.54, "C20–C25": 1.53, "W1–N29": 1.93, "C20–N29": 1.47, "W1–N34": 2.59, "C30–N34": 1.48, "N34–C35": 1.49}, "bader_charge_e": -1.42, "bader_charges_e": {"W1": 0.97, "C2": -0.04, "C6": 0.33, "C7": 0.01, "C11": -0.0, "N15": -1.23, "C16": 0.01, "C20": 0.37, "C21": 0.02, "C25": 0.02, "N29": -1.2, "C30": 0.27, "N34": -1.1, "C35": 0.27}, "work_function_eV": {"clean": 5.04, "with_it": 3.75}, "d_band_centre_of_the_bonded_atoms_when_clean_eV": 0.01, "largest_move_of_a_slab_atom_Å": 0.25, "wavenumbers_cm-1": "88i 53 61 68 73 83 94 110 120 124 167 167 180 195 207 217 223 230 240 252 263 275 279 287 296 307 312 354 356 376 381 389 417 475 481 488 502 508 560 583 764 778 860 861 879 882 896 903 907 909 978 980 982 993 1006 1007 1064 1076 1101 1130 1145 1159 1185 1189 1195 1204 1279 1309 1321 1333 1352 1354 1355 1373 1379 1388 1399 1401 1404 1407 1411 1425 1427 1431 1433 1436 1440 1448 1450 1493 2584 2785 2800 2810 2835 2876 2897 2902 2917 2928 2938 2946 2959 2963 2970 2981 2986 2994 2997 3008 3011 3013 3028 3042", "structure_Å": "W1 0.00 0.00 2.01; C2 3.80 1.51 2.77; H3 4.39 1.82 3.65; H4 4.61 1.20 2.05; H5 3.23 2.38 2.42; C6 2.89 0.33 3.09; C7 3.77 -0.84 3.53; H8 3.18 -1.68 3.93; H9 4.37 -1.23 2.69; H10 4.46 -0.51 4.32; C11 1.97 0.75 4.25; H12 1.27 -0.06 4.52; H13 1.40 1.66 3.97; H14 2.56 0.98 5.15; N15 2.03 -0.03 1.90; C16 -3.67 1.44 3.32; H17 -4.25 1.86 4.17; H18 -3.80 0.35 3.31; H19 -4.13 1.87 2.40; C20 -2.19 1.84 3.42; C21 -1.63 1.31 4.75; H22 -2.23 1.69 5.60; H23 -1.67 0.21 4.78; H24 -0.60 1.64 4.90; C25 -2.05 3.36 3.37; H26 -0.99 3.66 3.34; H27 -2.53 3.83 4.25; H28 -2.55 3.77 2.48; N29 -1.48 1.20 2.30; C30 -1.32 -2.99 2.78; H31 -1.43 -2.39 3.70; H32 -1.27 -4.06 3.06; H33 -2.23 -2.81 2.17; N34 -0.10 -2.59 2.03; C35 1.02 -2.87 2.98; H36 1.98 -2.61 2.52; H37 0.88 -2.30 3.92; H38 1.03 -3.94 3.23; W(s) -0.58 -1.30 -0.03; W(s) -1.47 1.39 0.24; W(s) 2.32 -1.16 0.12; W(s) 1.31 1.39 0.10; W(s) 4.12 1.42 -0.01; W(s) 0.40 -3.78 0.10"}}, "notes": ["Whatever has over nine atoms other than H is in a wider cell than the rest. Each energy is taken against its own cell's clean slab."], "run_times": ["a search for a fragment's poses with the learned potential PET-MAD (138 atoms): 1,159 s on 16 vCPUs (Intel Xeon).", "a search for a step's saddles with the learned potential PET-MAD (138 atoms): 1,773 s on 16 vCPUs (AMD EPYC).", "rev-vdW-DF2 search for a saddle and its ends in our DFT code, with the learned potential PET-MAD choosing the steps (138 atoms): 5,682 s on 16 vCPUs (AMD EPYC).", "rev-vdW-DF2 relaxation of a slab in our DFT code (100 atoms): 89 s on 16 vCPUs (AMD EPYC).", "rev-vdW-DF2 single point on a slab in our DFT code, with a search for lower electronic states, 2 runs (100 atoms): 181 to 1,308 s each on 16 vCPUs (AMD EPYC, Intel Xeon).", "r²SCAN+rVV10 single point on a slab in our DFT code, with a search for lower electronic states, 2 runs (100 to 138 atoms): 624 to 1,417 s each on 16 vCPUs (Intel Xeon).", "optB88-vdW single point on a slab in our DFT code, with a search for lower electronic states, 2 runs (100 to 138 atoms): 225 to 369 s each on 16 vCPUs (AMD EPYC, Intel Xeon).", "RPBE single point on a slab in our DFT code, with a search for lower electronic states, 2 runs (100 to 138 atoms): 124 to 161 s each on 16 vCPUs (AMD EPYC, Intel Xeon).", "searches for saddles and their ends with a learned potential, and not DFT (138 atoms): 25 s on one shared H100.", "a run of our DFT code that needed more memory (138 atoms): 299 s on 16 vCPUs (AMD EPYC).", "rev-vdW-DF2 single point on a slab in our DFT code, with a search for lower electronic states (138 atoms): 966 s on 32 vCPUs (Intel Xeon).", "rev-vdW-DF2 force constants of an adsorbate by finite differences in our DFT code, 7 runs (138 atoms): 1,503 to 5,789 s each on 16 vCPUs (AMD EPYC, Intel Xeon)."]}